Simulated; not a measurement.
{"formula": "Sr2Cu3O5", "space_group": "Immm", "property": "infrared spectrum", "method": {"name": "PBEsol+U (U = 7 eV on Cu), from the harmonic vibrations at Γ and the Born charges", "program": "dft", "known_error": "In our tests of r²SCAN on 200 measured infrared and Raman lines of 41 crystals, half of the frequencies were within 1.6% and nine in ten within 7%, soft ones worst, but no intensity was compared with a measurement; none of those tests was in PBEsol+U."}, "notes": ["By symmetry, the optical modes are 4Ag + 4B2g + 4B3g, seen in Raman spectra alone; and 5B1u + 5B2u + 5B3u, seen in infrared spectra alone.", "The magnetic order has less symmetry than the atoms, and the modes are averaged over its domains, so any splitting that it causes is left out.", "The lines are at their harmonic, transverse frequencies, and a negative one is imaginary. Stability away from Γ wasn't calculated. Only some are described one by one, mostly the strongest. Intensities are areas, averaged over directions and for a mole of the formula as it's written. A relative one has the largest as 100, and is null where symmetry forbids the line. Brackets give the direction of the field that is absorbed. Only the main shares of the kinetic energy are given. A line with no motion named may still stretch bonds.", "The remaining notes are on the crystal's structure and ground state.", "A real form can lie above another if it is made at high pressure or temperature. DFT can also misrank two forms, as r²SCAN puts rutile above anatase, and hcp Co above bcc.", "r²SCAN can choose the wrong magnetic order, or give one to a crystal that really has none."], "caution": "Some of these results are doubtful; see the notes after them.", "structure": {"cell": {"a": 3.409, "b": 3.902, "c": 18.587}, "sites": [["Sr", "4i", 0, 0, 0.3941], ["Cu", "2a", 0, 0, 0], ["Cu", "4i", 0, 0, 0.2112], ["O", "2d", 0.5, 0, 0.5], ["O", "4i", 0, 0, 0.1039], ["O", "4j", 0.5, 0, 0.2823]], "relaxed_in": "r²SCAN", "starting_structure": "a calculated one from the Materials Project"}, "values": {"infrared_active_lines": 15, "strongest_line_cm-1": null, "as_calculated_for_the_unstable_structure": {"strongest_line_cm-1": 520, "its_intensity_km_per_mol": 1277, "total_intensity_km_per_mol": 6741, "highest_polar_longitudinal_frequency_cm-1": 576, "lines": [{"frequency_cm-1": -70, "symmetry": "B2g", "relative_intensity": null, "raman_active": true, "kinetic_energy": "Cu 53%, O 44%", "motion": "stretches Cu–O"}, {"frequency_cm-1": -59, "symmetry": "B3u (∥ a)", "relative_intensity": 39, "raman_active": false, "kinetic_energy": "Cu 73%, O 20%"}, {"frequency_cm-1": 139, "symmetry": "B3u (∥ a)", "relative_intensity": 72, "raman_active": false, "kinetic_energy": "O 58%, Sr 37%"}, {"frequency_cm-1": 251, "symmetry": "B3u (∥ a)", "relative_intensity": 22, "raman_active": false, "kinetic_energy": "O 83%"}, {"frequency_cm-1": 301, "symmetry": "B2u (∥ b)", "relative_intensity": 49, "raman_active": false, "kinetic_energy": "O 87%"}, {"frequency_cm-1": 309, "symmetry": "B1u (∥ c)", "relative_intensity": 93, "raman_active": false, "kinetic_energy": "O 77%, Cu 23%"}, {"frequency_cm-1": 494, "symmetry": "B2u (∥ b)", "relative_intensity": 51, "raman_active": false, "kinetic_energy": "O 82%, Cu 18%", "motion": "stretches Cu–O"}, {"frequency_cm-1": 520, "symmetry": "B2u (∥ b)", "relative_intensity": 100, "raman_active": false, "kinetic_energy": "O 87%", "motion": "stretches Cu–O"}, {"frequency_cm-1": 528, "symmetry": "B1u (∥ c)", "relative_intensity": 59, "raman_active": false, "kinetic_energy": "O 88%", "motion": "stretches Cu–O"}, {"frequency_cm-1": 561, "symmetry": "B3g", "relative_intensity": null, "raman_active": true, "kinetic_energy": "O 90%", "motion": "stretches Cu–O"}], "all_absorbing_lines_cm-1": [-59, 124, 139, 141, 160, 178, 181, 218, 251, 301, 309, 383, 494, 520, 528], "their_relative_intensities": [39, 1, 72, 3, 10, 6, 0, 13, 22, 49, 93, 8, 51, 100, 59]}}, "ground_state": {"method": "r²SCAN", "program": "dft", "energy_above_hull_meV_per_atom": 46, "magnetic_order": "antiferromagnetic"}, "notes_on_the_results": {"notes": ["Perturbation theory here doesn't take r²SCAN with spin, so the crystal was relaxed again in PBEsol+U, with a U of 7 eV on Cu. These results are for that crystal, and the structure that is given is the one from which it began. The new cell is 0.7% smaller, and its gap on the k-mesh is 0.71 eV.", "The second strongest line, at 309 cm⁻¹, is 93% as strong as the strongest, so a small error could make them change places. No line or strength counts as a value, since the structure is unstable.", "The Born charges, as means over directions and each element's atoms, are 2.55 for Sr, 2.25 for Cu and −2.37 for O.", "An imaginary frequency means that in PBEsol+U the crystal would distort along that vibration. Moving the atoms along the vibration at 70i cm⁻¹ would lower the space group to C2/m.", "The remaining notes are on the crystal's structure and ground state.", "Another structure of this formula, one from the Materials Project in space group Cmmm, lies 38 meV per atom below the crystal.", "Without a U, the gap in r²SCAN of a compound with moments on an open d shell can be several times too narrow."]}, "run_times": {"this_property": ["PBEsol+U single point, 4 runs (20 atoms, spin-polarised): from 8 s (36 k-points, light settings) to 27 s (40 k-points) on 4 vCPUs, summing to 64 s.", "PBEsol+U single point, 2 runs (20 atoms, spin-polarised): 21 s (240 k-points) and 27 s (162 k-points) on 16 vCPUs (AMD EPYC).", "PBEsol+U search for the lowest filling of the orbitals, 2 runs (20 atoms, 12 k-points, spin-polarised, light settings): 8 to 18 s each on 4 vCPUs (Intel Xeon).", "PBEsol+U relaxation (20 atoms, 108 k-points, spin-polarised, 7 steps): 73 s on 16 vCPUs (AMD EPYC).", "PBEsol+U single point with band energies, 3 runs (20 atoms, 162 k-points, spin-polarised): from 10 s (bands at 15 k-points) to 28 s (bands at 213 k-points) on 16 vCPUs (AMD EPYC), summing to 53 s.", "PBEsol+U DFPT Γ-point phonons, permittivity and Born charges with their ground state (20 atoms, 108 k-points, 160-point k-mesh for the field's response in a reduced basis, spin-polarised): 37 min on 16 vCPUs (AMD EPYC).", "Together these used 11 vCPU-hours."]}}